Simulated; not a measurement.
{"formula": "WS2", "space_group": "R3m", "property": "electric field gradients and quadrupole couplings", "method": {"name": "r²SCAN+rVV10", "program": "dft", "known_error": "In our tests on 74 crystals, 83 quadrupole couplings of various elements lay typically 10% from the measured ones, and within 25% four times in five, though small ones can be far off."}, "notes": ["The gradients are for atoms at rest. Vzz is the tensor's principal value of largest size. A coupling is the size of eQVzz/h, for the isotope's tabulated quadrupole moment Q (Stone, IAEA, INDC(NDS)-0833, 2021). A site's number counts its element's sites in the structure's order.", "Spin–orbit coupling is left out, which can move the gradients at and beside W. In our tests it moved some heavy elements' by next to nothing, and Bi's in Bi₂Se₃ by over half.", "We haven't compared a gradient at W with measurement, so the known error doesn't cover it.", "The remaining notes are on the crystal's structure and ground state.", "The gap in r²SCAN+rVV10 is typically 20 to 30% too narrow, by our tests.", "With spin–orbit coupling a gap in r²SCAN+rVV10 is usually too narrow, so it needn't be nearer the real one than the gap without."], "values": {"sites": {"W": {"Vzz_1e21_V_per_m2": -17.5, "asymmetry": 0.0}, "S1": {"Vzz_1e21_V_per_m2": -4.8, "asymmetry": 0.0, "Vzz_axis": "along c", "isotope": "33S", "quadrupole_coupling_size_MHz": 8.06, "highest_NQR_line_MHz": 4.03}, "S2": {"Vzz_1e21_V_per_m2": -4.65, "asymmetry": 0.0, "Vzz_axis": "along c", "isotope": "33S", "quadrupole_coupling_size_MHz": 7.8, "highest_NQR_line_MHz": 3.9}}}, "structure": {"cell": {"a": 3.172, "c": 18.713}, "sites": [["W", "3a", 0, 0, 0], ["S", "3a", 0, 0, 0.2499], ["S", "3a", 0, 0, 0.4168]], "relaxed_in": "r²SCAN+rVV10", "starting_structure": "a measured one from the Crystallography Open Database"}, "ground_state": {"method": "r²SCAN+rVV10", "program": "dft", "energy_above_hull_meV_per_atom": 0, "magnetic_order": "none"}, "notes_on_the_results": {"notes": ["By Löwdin's projections, S1's p orbital along the axis of Vzz holds 1.55 electrons, and the two across it 1.40 each on average; S2's p orbital along the axis of Vzz holds 1.55 electrons, and the two across it 1.40 each on average. These counts move charge from anions to cations, so they compare only between sites with like neighbours, and to about 0.03 electron. So small an imbalance says little about the gradient."]}, "run_times": {"this_property": ["r²SCAN+rVV10 single point with electric field gradients (3 atoms, 722 k-points): 6 s on 4 vCPUs (Intel Xeon).", "r²SCAN+rVV10 single point (3 atoms, 722 k-points): 12 s on 4 vCPUs (AMD EPYC).", "Together these used 72 vCPU-seconds."]}}